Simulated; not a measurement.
{"material": "amorphous Hf₅₃Ba₃₅Zr₁₂ oxide", "nominal_atomic_percent": {"Ba": 13.21, "Hf": 20.0, "O": 62.26, "Zr": 4.53}, "how_its_cells_were_made": "The learned potential PET-MAD-S 1.6 cooled 6 melts of about 100 atoms (starting temperature 4200 to 4500 K) at 92 to 99 K/ps, with its pressure corrected to DFT's, to 45% of their starting temperature, and then to 300 K in a few ps. VASP, in r²SCAN+rVV10 without spin, then relaxed each glass's atoms and volume at 0 K. Springs kept the hot anions from pairing. So fast a quench leaves more disorder than a real glass has, and the composition may really crystallise or unmix.", "cell": "Number 1 of 6. One cell's values scatter about the glass's.", "atoms_in_the_cell": {"Ba": 13, "Hf": 20, "O": 63, "Zr": 5}, "structure": {"method": "A learned potential's quench, last relaxed in r²SCAN+rVV10 by our DFT code.", "cubic_cell_side_angstrom": 11.743, "positions_angstrom": {"Ba": [[6.43, 4.62, 8.96], [9.48, 9.13, 3.86], [4.38, 8.0, 2.96], [0.14, 7.23, 1.57], [5.91, 10.84, 1.61], [1.21, 7.75, 5.03], [7.49, 5.26, 1.29], [11.41, 3.13, 0.87], [11.6, 2.78, 8.5], [7.13, 11.5, 5.93], [6.06, 3.57, 4.09], [3.05, 5.0, 10.97], [4.01, 1.85, 7.17]], "Hf": [[11.72, 0.12, 5.46], [4.21, 9.01, 7.06], [5.99, 1.92, 11.37], [9.77, 6.49, 10.52], [3.11, 9.36, 11.01], [2.76, 5.02, 3.22], [9.38, 0.64, 11.62], [9.83, 6.23, 7.52], [1.14, 7.45, 8.59], [9.26, 1.94, 3.6], [3.59, 2.16, 1.88], [11.62, 10.02, 10.93], [1.61, 11.0, 8.06], [1.42, 2.62, 4.35], [5.6, 11.01, 9.48], [3.5, 5.22, 6.64], [6.22, 6.67, 5.77], [7.6, 8.63, 7.77], [5.81, 7.75, 10.6], [8.53, 9.26, 11.46]], "O": [[10.37, 4.73, 6.36], [1.85, 6.16, 7.28], [8.11, 6.76, 6.56], [3.95, 2.49, 11.47], [4.46, 7.01, 6.97], [4.3, 4.07, 2.28], [9.91, 0.31, 4.67], [2.2, 0.83, 1.01], [2.48, 6.42, 1.93], [7.54, 1.72, 4.5], [4.49, 9.03, 9.43], [11.28, 7.61, 7.0], [6.67, 9.65, 10.89], [9.67, 10.65, 10.5], [11.31, 11.51, 0.58], [1.37, 9.42, 0.48], [6.5, 7.31, 8.8], [4.49, 8.53, 0.39], [3.47, 9.24, 5.23], [2.22, 1.09, 8.66], [1.01, 0.46, 3.73], [11.45, 11.52, 7.6], [5.6, 1.31, 9.4], [7.22, 10.45, 8.43], [0.88, 4.9, 4.13], [8.86, 9.59, 6.41], [10.15, 5.44, 0.35], [1.67, 10.91, 10.2], [0.5, 2.0, 6.02], [7.91, 7.29, 11.29], [6.18, 8.75, 6.25], [3.36, 1.54, 3.84], [2.89, 3.67, 5.36], [8.38, 9.77, 1.54], [6.99, 3.5, 11.3], [5.67, 4.8, 6.27], [5.38, 5.93, 11.08], [9.33, 8.11, 8.71], [11.4, 6.23, 9.29], [0.13, 9.32, 9.02], [6.45, 6.57, 3.86], [5.28, 11.13, 4.23], [10.12, 1.98, 10.54], [5.51, 1.56, 1.61], [2.97, 10.37, 2.64], [2.24, 9.05, 7.67], [4.18, 11.23, 11.02], [3.61, 6.16, 4.61], [7.37, 0.44, 11.42], [3.78, 4.19, 8.31], [4.59, 10.97, 7.68], [11.52, 9.83, 5.65], [2.15, 11.52, 6.16], [8.97, 5.31, 9.08], [8.83, 4.01, 3.51], [9.3, 1.53, 1.69], [10.47, 6.7, 3.76], [1.87, 3.25, 2.37], [11.13, 2.84, 3.7], [2.22, 7.61, 10.24], [0.08, 9.48, 2.91], [10.5, 8.31, 11.37], [1.33, 2.79, 10.67]], "Zr": [[10.54, 4.83, 4.35], [10.58, 9.51, 7.39], [1.06, 10.92, 2.03], [3.37, 11.19, 4.41], [2.5, 1.21, 10.74]]}}, "density": {"method": "The volume that VASP's r²SCAN+rVV10 gave after the learned potential's quench.", "known_error": "It was 4% from the measured density (root mean square) in 45 oxide glasses and dense films.", "g_per_cm3": 6.99}, "thermal_conductivity": {"method": "Calculated by the harmonic theory of Allen and Feldman, in r²SCAN+rVV10 without spin, by our plane-wave PAW DFT code. That relaxed the cell's atoms again at its volume, to 0.003 eV/Å, and found its force constants by perturbation theory, at 500 eV and Γ. They were interpolated to 4×4×4 wavevectors, with the long-ranged forces of the Born charges. A mode's diffusivity sums its couplings to the others by the heat flux, and we gave that sum's delta function a Gaussian's standard deviation of 0.92 meV, which is four spacings of the lower half of the modes. The modes have Bose–Einstein statistics, and the structure is frozen at every temperature. Anharmonicity, the long free paths of sound waves, any electrons' heat and a film's interfaces are left out.", "known_error": "It usually reads low, and it failed its check on films. For about 55 bulk oxide glasses at room temperature, it gave a median 0.8 of the measured value, and 0.65 to 1.1 for eight in ten. About a quarter of those were measured as diffusivities, which we multiplied by our own heat capacities. For 19 oxide and nitride films the median was 0.8 too, but that range was 0.5 to 1.6, and it predicted the changes between one laboratory's films no better than assuming none. In–Zn and In–Ga–Zn oxides read 0.45 to 0.75, and no oxide of Hf or Zr could be checked. Other temperatures are nearly unchecked, and the cold values can be much lower still, as Si₃N₄'s was at 100 K.", "at_300_k_w_per_m_k": 0.549, "along_x_y_and_z_at_300_k_w_per_m_k": [0.576, 0.531, 0.541], "by_temperature_w_per_m_k": {"100 K": 0.307, "150 K": 0.398, "200 K": 0.466, "250 K": 0.515, "300 K": 0.549, "400 K": 0.592, "500 K": 0.616, "600 K": 0.629}}, "dielectric_response": {"method": "Perturbation theory in r²SCAN+rVV10 by our DFT code, on a shifted 2×2×2 mesh, with the ions' part from the harmonic modes at Γ. One soft mode can dominate that part in a cell.", "known_error": "These weren't themselves checked against measurements. In 356 oxide cells both constants were a median 2% above those of a method in VASP, whose static constant erred by about 25% against measured oxides. That one was 1.6 to 1.8 times too high for five of nine films with much La or Zr, and only 0.4 to 0.6 of the four highest measured constants, those of Nb₂O₅, SrTa₂O₆, LaLuO₃ and a bismuth borate.", "electronic_dielectric_constant": 3.74, "static_dielectric_constant": 16.9, "mean_born_charges_e": {"Ba": 2.78, "Hf": 4.53, "O": -2.38, "Zr": 4.64}}, "run_times": ["r²SCAN+rVV10 relaxation, perturbation theory with a field and Allen–Feldman sums in our DFT code (101 atoms): 1,016 s on 16 vCPUs (AMD EPYC)."]}